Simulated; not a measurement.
{"formula": "VTe2", "space_group": "P6_3/mmc", "property": "one free layer's structure and bands, and the energy to peel it off the crystal", "method": {"name": "r²SCAN+rVV10, with HSE06 for the gap that is marked so", "program": "dft", "known_error": "Layers with moments or a Hubbard U are all but untested against measurement, and in our tests of r²SCAN+rVV10 on others its exfoliation energies lay within the wide scatter of measurements for three crystals and 35% under the one measurement for a fourth, the gaps of 11 monolayers were on average a fifth narrower than tunnelling spectra give on a substrate (which itself narrows them), and the ionisation energies of three dichalcogenides were within 0.15 eV of the usual values on a substrate, so that with the narrow gaps their affinities came out 0.4 to 0.6 eV too large, while wide-gap BN's ionisation energy was 1.5 eV too small. Those tests were all without HSE06."}, "notes": ["Energies are for each Å² that the layer has in the crystal.", "The layer's other figures leave out spin–orbit coupling.", "The free layer keeps the order of spins that it has within the crystal, though the crystal as a whole is antiferromagnetic, and no other was tried.", "The shortest contact between the crystal's layers is Te–Te.", "The layer was relaxed with about 14 Å of vacuum between its images, keeping its symmetry, and wasn't tested for distortions or unstable vibrations. Its cell is converged to about 0.3% by its stress, with any steps made between relaxations in fixed cells.", "The space group and the ground state are the bulk crystal's, as are the sizes of the errors in the later notes, though their warnings about the method hold for the layer too.", "The remaining notes are on the crystal's structure and ground state.", "r²SCAN+rVV10 can give a metal moments that are too large, or that the real one lacks, and can choose the wrong order."], "caution": "Some of these results are doubtful; see the notes after them.", "structure": {"free_layer": {"layer_group_in_its_standard_setting": "p-6m2", "cell": {"a": 3.601, "b": 3.601, "gamma": 120.0}, "columns": ["element", "x", "y", "height_Å", "moment_within_its_sphere_μB"], "atoms": [["V", 0.0, 0.0, 0.0, 1.21], ["Te", 0.6667, 0.3333, -1.735, -0.12], ["Te", 0.6667, 0.3333, 1.735, -0.12]], "relaxed_in": "r²SCAN+rVV10"}, "bulk_crystal": {"cell": {"a": 3.665, "c": 13.235}, "sites": [["V", "2b", 0, 0, 0.25], ["Te", "4f", "1/3", "2/3", 0.1216]], "relaxed_in": "r²SCAN+rVV10", "starting_structure": "a calculated one from the Alexandria database"}}, "values": {"exfoliation_energy_meV_per_Å2": 20.4, "exfoliation_energy_meV_per_atom": 79, "layer_band_gap_eV": 0.35, "layer_gap_is_direct": false, "layer_least_direct_gap_within_one_spin_eV": 0.48, "layer_valence_top_at": "Γ", "layer_conduction_bottom_at": "K", "layer_band_gap_hse06_eV": 0.61, "layer_band_gap_with_spin_orbit_eV": 0.21, "layer_ionisation_energy_eV": 5.32, "layer_electron_affinity_eV": 4.97, "layer_magnetic_order": "ferromagnetic", "layer_net_moment_μB_per_formula_unit": 1.0, "layer_thickness_between_outermost_nuclei_Å": 3.47, "layer_strain_when_freed_percent": -1.7, "layer_spacing_in_the_crystal_Å": 6.62, "shortest_contact_between_layers_Å": 3.85}, "ground_state": {"method": "r²SCAN+rVV10", "program": "dft", "energy_above_hull_meV_per_atom": 139, "magnetic_order": "antiferromagnetic"}, "notes_on_the_results": {"notes": ["Those differ slightly, which adds to the error of any difference between the runs, and can by itself fail a check.", "The edges of the layer's gap belong to opposite spins.", "Where the edges lie is less sure than the gap, since other valleys may come close.", "In HSE06, by the DFT code, at the same positions and without spin–orbit coupling, the layer's gap is 0.61 eV. The crystal's gap in HSE06 is zero.", "In the DFT code's r²SCAN+rVV10, the layer's gap is 0.21 eV with spin–orbit coupling and 0.35 eV without. The gaps alone don't show whether it has inverted the bands. The run with the coupling was started with the spins along the layer's normal.", "r²SCAN can give a metal moments that the real one lacks, so the layer's may be false, and so may the gap that it has with them.", "The remaining notes are on the crystal's structure and ground state.", "The crystal lies 139 meV per atom above another structure of this formula, one built by analogy with a form of MnTe₂, in space group Pa-3.", "Another structure of this formula, one from the Materials Project in space group P-3m1, lies 35 meV per atom below the crystal.", "The V ions lie on a symmetry axis and, by a rough count from the net moment, may have their d level partly filled, and no run started from a Jahn–Teller distortion that alternates from ion to ion. So r²SCAN+rVV10 could have missed a gap that needs such a distortion, or an order of the orbitals or charges."]}, "run_times": {"this_property": ["r²SCAN+rVV10 single point, 5 runs (6 atoms, 1,125 k-points, spin-polarised): 34 to 72 s each on 16 vCPUs, summing to 4.0 min.", "r²SCAN+rVV10 single point, 2 runs (3 atoms, spin-polarised, cell with vacuum): 9 s (81 k-points) and 16 s (225 k-points) on 4 vCPUs (Intel Xeon).", "r²SCAN+rVV10 relaxation in a fixed cell, 3 runs (3 atoms, 225 k-points, spin-polarised, cell with vacuum, 4 steps): 28 to 40 s each on 4 vCPUs (Intel Xeon), summing to 1.7 min.", "r²SCAN+rVV10 single point with band energies, 5 runs (3 atoms, spin-polarised, cell with vacuum): from 11 s (81 k-points, bands at 21 k-points) to 53 s (81 k-points, bands at 76 k-points) on 4 vCPUs (Intel Xeon), summing to 2.0 min.", "HSE06 single point with band energies, 2 runs (bands at 2 k-points, spin-polarised): 23 s (3 atoms, 72 k-points, cell with vacuum) and 59 s (6 atoms, 128 k-points) on 16 vCPUs (AMD EPYC).", "PBEsol+U single point, 2 runs (spin-polarised): 7 s (3 atoms, 16 k-points, cell with vacuum) and 8 s (6 atoms, 32 k-points) on 4 vCPUs.", "PBEsol+U search for the lowest filling of the orbitals, 2 runs (spin-polarised, light settings): 26 s (3 atoms, 16 k-points, cell with vacuum) and 97 s (6 atoms, 32 k-points) on 4 vCPUs.", "PBEsol+U single point, 6 runs (spin-polarised): from 4 s (3 atoms, 16 k-points, cell with vacuum) to 13 s (6 atoms, 32 k-points) on 4 vCPUs, summing to 52 s.", "HSE06 single point, 2 runs (spin-polarised): 29 s (3 atoms, 72 k-points, cell with vacuum) and 35 s (6 atoms, 128 k-points) on 16 vCPUs.", "r²SCAN+rVV10+SOC single point with band energies (3 atoms, 98 k-points, bands at 15 k-points, cell with vacuum): 19 s on 4 vCPUs (Intel Xeon).", "r²SCAN+rVV10+SOC single point with band energies (3 atoms, 98 k-points, with a search for the band edges over many further k-points, cell with vacuum): 13 s on 16 vCPUs (Intel Xeon).", "Together these used 2.3 vCPU-hours."]}}